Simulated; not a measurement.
{"formula": "ZrCr2", "space_group": "Fd-3m", "property": "the elastic constants, and the bulk, shear and Young's moduli", "method": {"name": "small strains, starting from the crystal as relaxed in vdW-DF3-opt2", "program": "VASP 6.6.1", "run_in": "vdW-DF3-opt2", "as_run": ["VASP strained the relaxed crystal, in vdW-DF3-opt2."], "in_general": "The cell is strained slightly along each independent direction, its atoms are relaxed, and the elastic constants are read from the stresses, in the ground state's own method and magnetic order. The moduli are Hill's means for a dense polycrystal at 0 K. They say how a perfect crystal gives at first, and nothing of when it yields or breaks. Our DFT code, VASP or ABINIT gives the forces and stresses, and our own scripts fit the constants to them. Outside our DFT code they also relax the atoms, and they correct VASP's stress for its cutoff."}, "notes": ["VASP strained the relaxed crystal, in vdW-DF3-opt2."], "values": {"bulk_modulus_in_GPa": 189, "shear_modulus_in_GPa": 53, "Young's_modulus_in_GPa": 145}, "structure": {"origin_choice": 2, "cell": {"a": 7.082}, "sites": [["Zr", "8a", 0.125, 0.125, 0.125], ["Cr", "16d", 0.5, 0.5, 0.5]], "relaxed_in": "vdW-DF3-opt2", "starting_structure": "a measured one from the Crystallography Open Database"}, "notes_on_the_results": {"notes": ["Elastic constants in GPa (atoms relaxed under strains of about 2%): C₁₁ = 254, C₁₂ = 156, C₄₄ = 55.4.", "A polycrystal, by Hill's mean: bulk modulus 189 GPa, shear modulus 52.9 GPa, Young's modulus 145 GPa, Poisson's ratio 0.37."]}, "run_times": {"this_calculation": ["The learned potential PET-OMat, finite-difference Hessian to precondition DFT's relaxation, 2 runs (6 atoms): 7 s each on 4 vCPUs (Intel Xeon).", "VASP, vdW-DF3-opt2 relaxation in a fixed cell for the elastic constants, 2 runs (6 atoms, 14×14×14 k-mesh): 7.4 min (2 steps) and 10 min (3 steps) on 16 vCPUs (AMD EPYC).", "Together these used 4.7 vCPU-hours."]}}